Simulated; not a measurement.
{"formula": "CsP5", "space_group": "Pmc2_1", "property": "refractive index and optical absorption", "method": {"name": "r²SCAN+rVV10 by independent particles, moved to HSE06's gap, without excitons, local fields, phonons or spin–orbit coupling", "program": "dft", "known_error": "In our tests on 54 crystals with direct gaps over 1.2 eV, it missed the refractive index measured below the gap by 3% on average, while Abbe numbers were about a quarter too high, and absorption near the edge was often only half the measured."}, "notes": ["The onsets share the error of HSE06's gap. In our tests on 150 semiconductors to which it gave 1 to 4 eV, HSE06 missed the measured gap by 0.3 eV on average, and was up to about 1 eV too narrow in ionic ones.", "Coordinates of k are in the reciprocal axes of the conventional cell.", "The remaining notes are on the crystal's structure and ground state.", "The gap in r²SCAN+rVV10 is typically 20 to 30% too narrow, by our tests."], "caution": "The crystal's structure or ground state is in some doubt; see the notes after the results.", "values": {"refractive_index_at_long_wavelengths": 2.67, "electronic_permittivity": 7.12, "refractive_index_at_589_nm": 3.11, "refractive_index_at_589_nm_by_polarisation": {"along a": 3.09, "along b": 2.71, "along c": 3.48}, "birefringence_at_long_wavelengths": 0.284, "birefringence_at_589_nm": 0.763, "abbe_number": null, "onset_of_direct_absorption_at_1_per_μm_eV": 2.13, "onset_above_band_gap_eV": 0.01, "onset_of_direct_absorption_at_10_per_μm_eV": 2.67, "direct_absorption_at_589_nm_per_μm": 0, "efficiency_of_an_ideal_solar_cell_0.5_μm_thick_by_direct_absorption_percent": 19.7}, "structure": {"cell": {"a": 6.565, "b": 7.801, "c": 12.516}, "sites": [["Cs", "2a", 0, -0.0001, 0], ["Cs", "2b", 0.5, 0.1655, 0.337], ["P", "2a", 0, 0.3603, 0.2809], ["P", "2a", 0, 0.3742, 0.8278], ["P", "2a", 0, 0.4048, 0.112], ["P", "2b", 0.5, 0.2279, 0.9735], ["P", "2b", 0.5, 0.3808, 0.8267], ["P", "2b", 0.5, 0.4065, 0.1037], ["P", "4c", 0.2456, 0.4069, 0.5788], ["P", "4c", 0.2488, 0.255, 0.7336]], "relaxed_in": "r²SCAN+rVV10", "starting_structure": "a calculated one from the Open Quantum Materials Database"}, "ground_state": {"method": "r²SCAN+rVV10", "program": "dft", "energy_above_hull_meV_per_atom": 0, "magnetic_order": "none"}, "notes_on_the_results": {"notes": ["Every transition is moved up by 0.50 eV, which makes the least direct gap 2.13 eV, as in HSE06. That is also its band gap, to within 0.02 eV.", "The transition across r²SCAN+rVV10's least direct gap, at the zone-boundary point k = (0.5, 0, 0), is weak: its Kane energy 2|p|²/m is 0.61 eV, as a mean over polarisations (0.00 along a, 0.00 along b and 1.8 along c). The first transition at that point whose mean Kane energy is 1 eV or more lies 0.82 eV higher.", "Some polarisation reaches 1 per μm at 2.13 eV, and at 2.49 eV all of them do, a spread of 0.36 eV. By axis, it is first reached at 2.31 eV along a, 2.49 eV along b and 2.13 eV along c.", "Up to 9 eV, the mean ε₂, smoothed by 0.1 eV, has a peak of 12 at 5.6 eV.", "The mean index rises by 0.2866 from 656 to 486 nm, for an Abbe number of 7.4, which doesn't count, since the crystal absorbs at or near those wavelengths.", "Sunlight (AM1.5G) offers 12.1 mA/cm² above the band gap of 2.12 eV, of which a film 500 nm thick on a mirror, with no reflection at its front, absorbs 11.8. With only the radiative loss of a perfect absorber with that gap, a film's efficiency would be 19.7%.", "The remaining notes are on the crystal's structure and ground state.", "Learned potentials relaxed some other structures of this formula and put them higher, and DFT didn't calculate them, so one may still be lower."]}, "run_times": {"this_property": ["HSE06 single point with band energies (24 atoms, 18 k-points, bands at 7 k-points): 34 s on 32 vCPUs (Intel Xeon).", "r²SCAN+rVV10 single point with independent-particle optics (24 atoms, 36 k-points, 18-point k-mesh for the optics, 183 bands, k·p interpolation between the k-points): 65 s on 16 vCPUs (Intel Xeon).", "r²SCAN+rVV10 single point with independent-particle optics (24 atoms, 36 k-points, 1 k-point for the optics, 43 empty bands): 37 s on 16 vCPUs (Intel Xeon).", "Together these used 45 vCPU-minutes."]}}